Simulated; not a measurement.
{"formula": "CuAuIn", "space_group": "Imma", "property": "optical response and colour of a metal", "method": {"name": "r²SCAN", "program": "dft", "known_error": "In our tests on 21 metals, its reflectance near 633 nm missed the measured one by 4 percentage points in the median, but by 19 to 28 in copper, TiN and AuAl₂, and in an earlier test by 38 in VN."}, "notes": ["The spectrum is that of independent particles, without local fields or spin–orbit coupling. The free electrons' damping isn't calculated, but taken as 0.1 eV. The transitions between bands are smeared by 0.1 eV, and their lifetimes, which would smooth peaks and dips, are left out.", "A reflectance is a flat surface's at normal incidence, and the colour is that of its mirror reflection in daylight. They and ε are means over polarisations. The film is free-standing and has that mean ε, and the sunlight is AM1.5G. The sphere is far smaller than the wavelength, and a value for a range is a mean over photon energy.", "r²SCAN puts the filled d bands of Cu and Au too high, so any transitions from them begin too low, in a true metal by some tenths of an eV.", "The lowest plasmon is taken as the first energy at which ε₁ rises through zero with an ε₂ under 2, or under 5 if that zero is sharp. The strongest peak of energy loss can lie far higher. Over 8 eV ε₁ often grazes zero, so the plasmon can be many eV wide, and another zero could have counted. Its energy hasn't been tested against measurement."], "structure": {"cell": {"a": 5.238, "b": 5.499, "c": 7.235}, "sites": [["Cu", "4c", 0.25, 0.25, 0.25], ["Au", "4a", 0, 0, 0], ["In", "4e", 0, 0.25, 0.6161]], "relaxed_in": "r²SCAN", "starting_structure": "a calculated one from the Alexandria database"}, "values": {"unscreened_plasma_energy_of_free_electrons_eV": 6.69, "least_unscreened_plasma_energy_over_polarisations_eV": 6.19, "polarisation_of_plasmon_and_onset": "along c", "lowest_plasmon_eV": 11.52, "interband_onset_eV": null, "reflectance_percent": {"450 nm": 64, "550 nm": 66, "633 nm": 69, "650 nm": 69}, "permittivity_at_633_nm": {"ε1": -14, "ε2": 20}, "interband_ε2": {"0.5 eV": 69, "0.75 eV": 66, "1 eV": 47, "1.25 eV": 32, "1.5 eV": 21, "2 eV": 19, "3 eV": 10, "5 eV": 4.9}, "plasmonic_quality_−ε1/ε2_at_633_nm": 0.69, "colour_CIELAB": {"L*": 85, "a*": 2, "b*": 2, "C*": 3}, "sunlight_absorbed_by_an_opaque_piece_percent": 27, "daylight_through_a_10_nm_film_percent": 23, "width_of_hyperbolic_range_eV": 0.0, "absorption_of_a_small_sphere_in_water_um2_per_um3": {"400 to 700 nm": 16, "700 to 1350 nm": 3.2}, "mean_interband_ε2_from_800_to_2500_nm": 45}, "ground_state": {"method": "r²SCAN", "program": "dft", "energy_above_hull_meV_per_atom": 123, "magnetic_order": "none"}, "notes_on_the_results": {"notes": ["The free electrons' plasma energy is 6.69 eV (6.9 along a, 6.2 along b and 6.9 along c). The plasmon is given for light polarised along c, where the crystal conducts best. With the transitions between bands, the lowest plasmon lies at 11.52 eV, where that polarisation's ε₁ rises through zero and ε₂, with the free electrons' part, is 1.5.", "For light polarised along c, the ε₂ of the transitions between bands is already over 1 at 0.3 eV, the lowest energy that is looked at, so no onset is given. A clear window, in which it stays under 1 just above the plasmon, is looked for only where the plasmon lies under 5 eV.", "At 633 nm, depending on the polarisation, it reflects 71% along a, 70% along b and 67% along c, a contrast of 4 points.", "The absorption of a small sphere of it in water has no strong, clear peak between 0.5 and 5 eV, but rises to 108 μm² per μm³ by 5 eV. The sphere's plasmon needs ε₁ near −3.5 and a small ε₂.", "The remaining notes are on the crystal's structure and ground state.", "The crystal's relaxation began in space group C2/c with 6 atoms in the primitive cell, and ended within 0.03 Å of the higher symmetry of space group Imma."]}, "run_times": {"this_property": ["r²SCAN single point with independent-particle optics (6 atoms, 576 k-points, 288-point k-mesh for the optics, 84 bands, k·p interpolation between the k-points): 1.7 min on 4 vCPUs (Intel Xeon)."]}}